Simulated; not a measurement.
{"material": "amorphous Ta₀.₆Sc₀.₄O₂.₁ on GaN", "family": "amorphous insulators on GaN and silicon carbide", "design": {"channel": "GaN", "host": "Ta", "guest": "Sc", "share": 0.4, "nitrogen": 0}, "what": "one periodic stack of amorphous Ta₀.₆Sc₀.₄O₂.₁ and GaN(0001), with two interfaces", "formula": "Ga120Sc14Ta20H18N120O80", "method": "Quenched from the melt with the learned potential PET-MAD, and partly relaxed in r²SCAN with the channel's inner planes held. The barriers use this stack's line-up, HSE06 edges for the channel, and dielectric-dependent PBE0 edges for the vibrating glass. The channel is two mirrored halves, whose backs are capped with hydrogen and face each other across a gap.", "check_against_measurements": {"summary": "Barriers for holes were compared with 18 photoemission values from three groups, mostly of simple oxides on GaN. A change of insulator within one group's values was 0.63 eV off, against 1.03 eV for predicting no change, but among the metal oxides alone it was hardly better than predicting no change. Barriers for electrons failed the same check (1.6 eV off, no better than no change), and oxynitrides, the interface's own dipole and the other properties are unchecked.", "properties": {"barrier for holes": {"bar": "missed, with an error in a change of 0.63 eV, where 0.5 was allowed and predicting no change gives 1.03", "least_change_taken_as_resolved": "0.65 eV"}}, "failed": {"barrier for electrons": "an error in a change of 1.63 eV, against a bar of 0.50 and 1.60 for predicting no change"}}, "known_limit": "Against 12 measured cases on GaN and SiC, ten of this method's conduction edges were within about 0.8 eV, as often high as low. MgO's was about 3 eV too low, and that of an oxide of Al and Ti 1.5 eV too high. So a change in the barrier for electrons between insulators was no better than predicting none.", "caveats": ["By our own rule, a cell is partly crystallised if its cations' strongest Bragg peak is over half a perfect crystal's. Glassy ones have 0.15 to 0.4 of it, and some lie between.", "The hybrid's gaps of these glasses can miss those of real films by about 2 eV either way. Silica's is 9.9 eV against a measured 8.9 (Afanas'ev and Stesmans, 2000), and MgO's barriers on GaN are 2.3 eV for holes and 0.1 for electrons, against a measured 1.2 and 2.8 (Supardan and colleagues, 2019)."], "against_photoemission": "This very pair wasn't compared. In the check's Ta₂O₅ on GaN, the insulator's conduction edge over the channel's valence edge is 0.78 eV above one group's measured value, and the barrier for holes is 0.44 eV above one group's measured value. This design may miss by another amount.", "quench_ps": 13.8, "partly_crystallised": false, "strongest_bragg_peak_of_the_cations": 0.257, "barriers_ev": {"electrons": 1.61, "holes": 1.121}, "r2scan_gap_at_one_k_point_ev": 2.428, "largest_force_left_ev_angstrom": 0.058, "structure_from_learned_potential": {"lattice_angstrom": [[9.567, 5.524, 0.0], [-9.567, 5.524, 0.0], [0.0, 0.0, 46.136]], "sites_fractional": [["Ga", 0.0003, 0.4982, 0.6089], ["Ga", 0.1625, 0.8319, 0.6094], ["Ga", 0.0022, 0.0037, 0.6054], ["Ga", 0.17, 0.3358, 0.6081], ["Ga", 0.3301, 0.6673, 0.6094], ["Ga", 0.3389, 0.1706, 0.6102], ["Ga", 0.5027, 0.5069, 0.6071], ["Ga", 0.6697, 0.8396, 0.6037], ["Ga", 0.501, 0.001, 0.6072], ["Ga", 0.6689, 0.3354, 0.609], ["Ga", 0.8346, 0.6695, 0.6071], ["Ga", 0.834, 0.1696, 0.6068], ["N", 0.1648, 0.6676, 0.595], ["N", 0.3304, 0.9987, 0.5955], ["N", 0.1731, 0.1707, 0.5947], ["N", 0.3351, 0.5044, 0.594], ["N", 0.4971, 0.8325, 0.5943], ["N", 0.5033, 0.3392, 0.595], ["N", 0.6694, 0.6702, 0.593], ["N", 0.8373, 0.0059, 0.5926], ["N", 0.666, 0.1683, 0.5934], ["N", 0.8349, 0.5021, 0.595], ["N", 0.0003, 0.834, 0.5935], ["N", 0.0045, 0.3359, 0.5939], ["Ga", 0.1663, 0.6668, 0.5525], ["Ga", 0.3322, 0.9996, 0.5526], ["Ga", 0.1687, 0.168, 0.5521], ["Ga", 0.3335, 0.5009, 0.5519], ["Ga", 0.4982, 0.8327, 0.5517], ["Ga", 0.5004, 0.3337, 0.5524], ["Ga", 0.667, 0.6662, 0.5511], ["Ga", 0.8345, 0.0016, 0.5508], ["Ga", 0.6666, 0.1671, 0.5516], ["Ga", 0.8335, 0.4998, 0.5523], ["Ga", 0.0004, 0.8329, 0.5515], ["Ga", 0.0011, 0.3341, 0.5518], ["N", 0.0, 0.5, 0.538], ["N", 0.1667, 0.8333, 0.538], ["N", 0.0, 0.0, 0.538], ["N", 0.1667, 0.3333, 0.538], ["N", 0.3333, 0.6667, 0.538], ["N", 0.3333, 0.1667, 0.538], ["N", 0.5, 0.5, 0.538], ["N", 0.6667, 0.8333, 0.538], ["N", 0.5, 0.0, 0.538], ["N", 0.6667, 0.3333, 0.538], ["N", 0.8333, 0.6667, 0.538], ["N", 0.8333, 0.1667, 0.538], ["Ga", 0.0, 0.5, 0.4956], ["Ga", 0.1667, 0.8333, 0.4956], ["Ga", 0.0, 0.0, 0.4956], ["Ga", 0.1667, 0.3333, 0.4956], ["Ga", 0.3333, 0.6667, 0.4956], ["Ga", 0.3333, 0.1667, 0.4956], ["Ga", 0.5, 0.5, 0.4956], ["Ga", 0.6667, 0.8333, 0.4956], ["Ga", 0.5, 0.0, 0.4956], ["Ga", 0.6667, 0.3333, 0.4956], ["Ga", 0.8333, 0.6667, 0.4956], ["Ga", 0.8333, 0.1667, 0.4956], ["N", 0.1667, 0.6667, 0.4817], ["N", 0.3333, 1.0, 0.4817], ["N", 0.1667, 0.1667, 0.4817], ["N", 0.3333, 0.5, 0.4817], ["N", 0.5, 0.8333, 0.4817], ["N", 0.5, 0.3333, 0.4817], ["N", 0.6667, 0.6667, 0.4817], ["N", 0.8333, 1.0, 0.4817], ["N", 0.6667, 0.1667, 0.4817], ["N", 0.8333, 0.5, 0.4817], ["N", 0.0, 0.8333, 0.4817], ["N", 1.0, 0.3333, 0.4817], ["Ga", 0.1667, 0.6667, 0.4393], ["Ga", 0.3333, 1.0, 0.4393], ["Ga", 0.1667, 0.1667, 0.4393], ["Ga", 0.3333, 0.5, 0.4393], ["Ga", 0.5, 0.8333, 0.4393], ["Ga", 0.5, 0.3333, 0.4393], ["Ga", 0.6667, 0.6667, 0.4393], ["Ga", 0.8333, 1.0, 0.4393], ["Ga", 0.6667, 0.1667, 0.4393], ["Ga", 0.8333, 0.5, 0.4393], ["Ga", 0.0, 0.8333, 0.4393], ["Ga", 1.0, 0.3333, 0.4393], ["N", 0.0, 0.5, 0.4254], ["N", 0.1667, 0.8333, 0.4254], ["N", 0.0, 0.0, 0.4254], ["N", 0.1667, 0.3333, 0.4254], ["N", 0.3333, 0.6667, 0.4254], ["N", 0.3333, 0.1667, 0.4254], ["N", 0.5, 0.5, 0.4254], ["N", 0.6667, 0.8333, 0.4254], ["N", 0.5, 0.0, 0.4254], ["N", 0.6667, 0.3333, 0.4254], ["N", 0.8333, 0.6667, 0.4254], ["N", 0.8333, 0.1667, 0.4254], ["Ga", 0.0, 0.5, 0.383], ["Ga", 0.1667, 0.8333, 0.383], ["Ga", 0.0, 0.0, 0.383], ["Ga", 0.1667, 0.3333, 0.383], ["Ga", 0.3333, 0.6667, 0.383], ["Ga", 0.3333, 0.1667, 0.383], ["Ga", 0.5, 0.5, 0.383], ["Ga", 0.6667, 0.8333, 0.383], ["Ga", 0.5, 0.0, 0.383], ["Ga", 0.6667, 0.3333, 0.383], ["Ga", 0.8333, 0.6667, 0.383], ["Ga", 0.8333, 0.1667, 0.383], ["N", 0.1667, 0.6667, 0.3691], ["N", 0.3333, 1.0, 0.3691], ["N", 0.1667, 0.1667, 0.3691], ["N", 0.3333, 0.5, 0.3691], ["N", 0.5, 0.8333, 0.3691], ["N", 0.5, 0.3333, 0.3691], ["N", 0.6667, 0.6667, 0.3691], ["N", 0.8333, 1.0, 0.3691], ["N", 0.6667, 0.1667, 0.3691], ["N", 0.8333, 0.5, 0.3691], ["N", 0.0, 0.8333, 0.3691], ["N", 1.0, 0.3333, 0.3691], ["H", 0.3333, 1.0, 0.347], ["H", 0.1667, 0.1667, 0.347], ["H", 0.3333, 0.5, 0.347], ["H", 0.5, 0.8333, 0.347], ["H", 0.6667, 0.6667, 0.347], ["H", 0.6667, 0.1667, 0.347], ["H", 0.8333, 0.5, 0.347], ["H", 0.0, 0.8333, 0.347], ["H", 1.0, 0.3333, 0.347], ["Ga", 0.9987, 0.5027, 0.0005], ["Ga", 0.166, 0.8358, 0.9995], ["Ga", 0.9962, 0.0021, 0.9982], ["Ga", 0.1657, 0.336, 0.9996], ["Ga", 0.3364, 0.6697, 0.9999], ["Ga", 0.3346, 0.1657, 0.0011], ["Ga", 0.5011, 0.5015, 0.0017], ["Ga", 0.6649, 0.8358, 0.0007], ["Ga", 0.4978, 0.9984, 0.0007], ["Ga", 0.6654, 0.3307, 0.0018], ["Ga", 0.8337, 0.6696, 0.9999], ["Ga", 0.8279, 0.1669, 0.9988], ["N", 0.1679, 0.6688, 0.0132], ["N", 0.3319, 0.9981, 0.015], ["N", 0.1655, 0.1683, 0.0125], ["N", 0.3314, 0.4996, 0.014], ["N", 0.4994, 0.8336, 0.0149], ["N", 0.5, 0.3345, 0.0143], ["N", 0.6675, 0.6692, 0.0138], ["N", 0.8317, 0.0031, 0.0138], ["N", 0.6642, 0.1634, 0.0149], ["N", 0.8313, 0.502, 0.0142], ["N", 0.9998, 0.8373, 0.0132], ["N", 0.9979, 0.334, 0.0128], ["Ga", 0.1674, 0.6676, 0.0559], ["Ga", 0.3333, 0.9993, 0.0566], ["Ga", 0.1662, 0.1666, 0.0556], ["Ga", 0.3327, 0.5, 0.0563], ["Ga", 0.5, 0.8334, 0.0566], ["Ga", 0.5001, 0.3332, 0.0566], ["Ga", 0.6673, 0.6674, 0.0563], ["Ga", 0.8333, 0.0007, 0.0559], ["Ga", 0.6665, 0.1655, 0.0566], ["Ga", 0.8332, 0.5006, 0.0564], ["Ga", 0.0004, 0.8344, 0.0558], ["Ga", 0.9995, 0.3331, 0.0558], ["N", 0.0, 0.5, 0.0702], ["N", 0.1667, 0.8333, 0.0702], ["N", 0.0, 0.0, 0.0702], ["N", 0.1667, 0.3333, 0.0702], ["N", 0.3333, 0.6667, 0.0702], ["N", 0.3333, 0.1667, 0.0702], ["N", 0.5, 0.5, 0.0702], ["N", 0.6667, 0.8333, 0.0702], ["N", 0.5, 0.0, 0.0702], ["N", 0.6667, 0.3333, 0.0702], ["N", 0.8333, 0.6667, 0.0702], ["N", 0.8333, 0.1667, 0.0702], ["Ga", 0.0, 0.5, 0.1126], ["Ga", 0.1667, 0.8333, 0.1126], ["Ga", 0.0, 0.0, 0.1126], ["Ga", 0.1667, 0.3333, 0.1126], ["Ga", 0.3333, 0.6667, 0.1126], ["Ga", 0.3333, 0.1667, 0.1126], ["Ga", 0.5, 0.5, 0.1126], ["Ga", 0.6667, 0.8333, 0.1126], ["Ga", 0.5, 0.0, 0.1126], ["Ga", 0.6667, 0.3333, 0.1126], ["Ga", 0.8333, 0.6667, 0.1126], ["Ga", 0.8333, 0.1667, 0.1126], ["N", 0.1667, 0.6667, 0.1265], ["N", 0.3333, 1.0, 0.1265], ["N", 0.1667, 0.1667, 0.1265], ["N", 0.3333, 0.5, 0.1265], ["N", 0.5, 0.8333, 0.1265], ["N", 0.5, 0.3333, 0.1265], ["N", 0.6667, 0.6667, 0.1265], ["N", 0.8333, 1.0, 0.1265], ["N", 0.6667, 0.1667, 0.1265], ["N", 0.8333, 0.5, 0.1265], ["N", 0.0, 0.8333, 0.1265], ["N", 1.0, 0.3333, 0.1265], ["Ga", 0.1667, 0.6667, 0.1689], ["Ga", 0.3333, 1.0, 0.1689], ["Ga", 0.1667, 0.1667, 0.1689], ["Ga", 0.3333, 0.5, 0.1689], ["Ga", 0.5, 0.8333, 0.1689], ["Ga", 0.5, 0.3333, 0.1689], ["Ga", 0.6667, 0.6667, 0.1689], ["Ga", 0.8333, 1.0, 0.1689], ["Ga", 0.6667, 0.1667, 0.1689], ["Ga", 0.8333, 0.5, 0.1689], ["Ga", 0.0, 0.8333, 0.1689], ["Ga", 1.0, 0.3333, 0.1689], ["N", 0.0, 0.5, 0.1828], ["N", 0.1667, 0.8333, 0.1828], ["N", 0.0, 0.0, 0.1828], ["N", 0.1667, 0.3333, 0.1828], ["N", 0.3333, 0.6667, 0.1828], ["N", 0.3333, 0.1667, 0.1828], ["N", 0.5, 0.5, 0.1828], ["N", 0.6667, 0.8333, 0.1828], ["N", 0.5, 0.0, 0.1828], ["N", 0.6667, 0.3333, 0.1828], ["N", 0.8333, 0.6667, 0.1828], ["N", 0.8333, 0.1667, 0.1828], ["Ga", 0.0, 0.5, 0.2252], ["Ga", 0.1667, 0.8333, 0.2252], ["Ga", 0.0, 0.0, 0.2252], ["Ga", 0.1667, 0.3333, 0.2252], ["Ga", 0.3333, 0.6667, 0.2252], ["Ga", 0.3333, 0.1667, 0.2252], ["Ga", 0.5, 0.5, 0.2252], ["Ga", 0.6667, 0.8333, 0.2252], ["Ga", 0.5, 0.0, 0.2252], ["Ga", 0.6667, 0.3333, 0.2252], ["Ga", 0.8333, 0.6667, 0.2252], ["Ga", 0.8333, 0.1667, 0.2252], ["N", 0.1667, 0.6667, 0.239], ["N", 0.3333, 1.0, 0.239], ["N", 0.1667, 0.1667, 0.239], ["N", 0.3333, 0.5, 0.239], ["N", 0.5, 0.8333, 0.239], ["N", 0.5, 0.3333, 0.239], ["N", 0.6667, 0.6667, 0.239], ["N", 0.8333, 1.0, 0.239], ["N", 0.6667, 0.1667, 0.239], ["N", 0.8333, 0.5, 0.239], ["N", 0.0, 0.8333, 0.239], ["N", 1.0, 0.3333, 0.239], ["H", 0.3333, 1.0, 0.2612], ["H", 0.1667, 0.1667, 0.2612], ["H", 0.3333, 0.5, 0.2612], ["H", 0.5, 0.8333, 0.2612], ["H", 0.6667, 0.6667, 0.2612], ["H", 0.6667, 0.1667, 0.2612], ["H", 0.8333, 0.5, 0.2612], ["H", 0.0, 0.8333, 0.2612], ["H", 1.0, 0.3333, 0.2612], ["O", 0.3502, 0.4372, 0.8272], ["O", 0.485, 0.9755, 0.9606], ["Sc", 0.7736, 0.8307, 0.8157], ["O", 0.9263, 0.022, 0.9051], ["O", 0.5165, 0.4394, 0.7761], ["Sc", 0.5682, 0.4902, 0.8307], ["O", 0.4921, 0.5008, 0.9613], ["Ta", 0.9095, 0.6045, 0.7353], ["O", 0.5838, 0.6618, 0.8096], ["O", 0.4402, 0.1191, 0.8614], ["O", 0.6947, 0.8583, 0.6436], ["O", 0.3401, 0.6908, 0.7943], ["O", 0.9742, 0.7586, 0.7589], ["O", 0.516, 0.5602, 0.6472], ["Sc", 0.1236, 0.6322, 0.6771], ["O", 0.659, 0.8401, 0.9604], ["O", 0.9486, 0.4906, 0.7029], ["O", 0.3916, 0.1801, 0.6484], ["O", 0.0568, 0.7525, 0.7041], ["O", 0.591, 0.9277, 0.7343], ["Ta", 0.1864, 0.3546, 0.8517], ["O", 0.8291, 0.1819, 0.9581], ["Ta", 0.3236, 0.9948, 0.9383], ["O", 0.3001, 0.7941, 0.721], ["O", 0.1729, 0.8542, 0.9593], ["O", 0.8468, 0.1903, 0.6455], ["Sc", 0.8193, 0.8439, 0.9321], ["O", 0.5726, 0.3069, 0.8157], ["Sc", 0.0228, 0.0181, 0.8553], ["Sc", 0.7656, 0.0225, 0.884], ["O", 0.3496, 0.1408, 0.9627], ["Ta", 0.9113, 0.5889, 0.9334], ["O", 0.3353, 0.991, 0.8111], ["O", 0.3428, 0.3463, 0.9138], ["O", 0.4052, 0.0575, 0.7018], ["Sc", 0.0643, 0.4007, 0.7327], ["O", 0.0869, 0.4196, 0.8273], ["O", 0.7812, 0.4613, 0.7654], ["O", 0.8795, 0.2183, 0.7507], ["O", 0.9343, 0.5246, 0.858], ["O", 0.9892, 0.5284, 0.9613], ["Ta", 0.7028, 0.2264, 0.9299], ["Ta", 0.5176, 0.8348, 0.9323], ["O", 0.4735, 0.6302, 0.7456], ["O", 0.6749, 0.3017, 0.9634], ["O", 0.2846, 0.7392, 0.8565], ["Ta", 0.8674, 0.3114, 0.6756], ["O", 0.8236, 0.692, 0.6478], ["Sc", 0.2349, 0.6627, 0.8947], ["Sc", 0.5367, 0.4769, 0.73], ["O", 0.8433, 0.6855, 0.9593], ["O", 0.0578, 0.6632, 0.9067], ["Ta", 0.5267, 0.1553, 0.669], ["O", 0.4031, 0.4261, 0.6981], ["Sc", 0.1166, 0.8914, 0.7912], ["Ta", 0.3344, 0.5008, 0.6707], ["O", 0.523, 0.3959, 0.8697], ["Ta", 0.6035, 0.3238, 0.7724], ["O", 0.839, 0.8373, 0.6921], ["Ta", 0.3495, 0.4832, 0.9385], ["Ta", 0.5504, 0.1282, 0.8312], ["Sc", 0.4018, 0.5448, 0.7872], ["O", 0.2296, 0.2027, 0.863], ["Ta", 0.3964, 0.2321, 0.8886], ["O", 0.5144, 0.0109, 0.6473], ["O", 0.5236, 0.7174, 0.6894], ["O", 0.2136, 0.3555, 0.6476], ["O", 0.3675, 0.6672, 0.9607], ["O", 0.7921, 0.4197, 0.9145], ["O", 0.6787, 0.3207, 0.6487], ["O", 0.5319, 0.2903, 0.7357], ["O", 0.1416, 0.0085, 0.6967], ["O", 0.1699, 0.3542, 0.9572], ["Sc", 0.9196, 0.3409, 0.8632], ["O", 0.6915, 0.2071, 0.6947], ["O", 0.8686, 0.2379, 0.9036], ["O", 0.1347, 0.7297, 0.8057], ["O", 0.9663, 0.0122, 0.9591], ["O", 0.8066, 0.9237, 0.8524], ["O", 0.8388, 0.6934, 0.9051], ["O", 0.9941, 0.4838, 0.6491], ["O", 0.9896, 0.2803, 0.6964], ["O", 0.9966, 0.9452, 0.8129], ["O", 0.2418, 0.5519, 0.7015], ["O", 0.7745, 0.6483, 0.84], ["O", 0.5192, 0.1953, 0.9155], ["O", 0.6199, 0.15, 0.7823], ["Ta", 0.6874, 0.7276, 0.6674], ["Ta", 0.7166, 0.0697, 0.762], ["O", 0.2387, 0.994, 0.7557], ["O", 0.0519, 0.8495, 0.8612], ["O", 0.9979, 0.1971, 0.8548], ["O", 0.3581, 0.8483, 0.9158], ["O", 0.724, 0.1941, 0.8499], ["Ta", 0.2375, 0.9348, 0.7195], ["Sc", 0.1235, 0.5427, 0.7917], ["Sc", 0.9837, 0.1772, 0.9352], ["O", 0.3007, 0.6458, 0.6494], ["O", 0.7372, 0.5792, 0.7181], ["O", 0.1994, 0.4431, 0.7668], ["O", 0.7585, 0.9697, 0.7862], ["O", 0.0324, 0.5431, 0.7542], ["O", 0.5302, 0.9453, 0.8272], ["Ta", 0.0104, 0.8706, 0.6722], ["O", 0.2506, 0.0457, 0.9073], ["O", 0.1654, 0.4488, 0.8834], ["O", 0.6299, 0.0319, 0.9151], ["Ta", 0.3304, 0.8193, 0.8206], ["Ta", 0.9089, 0.6743, 0.868], ["Ta", 0.4463, 0.7501, 0.7224], ["O", 0.655, 0.8297, 0.9068], ["O", 0.0171, 0.9912, 0.6446], ["O", 0.4002, 0.6355, 0.9112], ["O", 0.122, 0.8015, 0.65]]}, "structure_after_r2scan": {"lattice_angstrom": [[9.567, 5.524, 0.0], [-9.567, 5.524, 0.0], [0.0, 0.0, 46.136]], "sites_fractional": [["Ga", 0.0006, 0.497, 0.6068], ["Ga", 0.1638, 0.8306, 0.6085], ["Ga", 0.0038, 0.0024, 0.6059], ["Ga", 0.1714, 0.3353, 0.6078], ["Ga", 0.3314, 0.6657, 0.6084], ["Ga", 0.3399, 0.1685, 0.6109], ["Ga", 0.5034, 0.5037, 0.6085], ["Ga", 0.6701, 0.8348, 0.6083], ["Ga", 0.5029, 0.0001, 0.6074], ["Ga", 0.6695, 0.3331, 0.6093], ["Ga", 0.8348, 0.6673, 0.6086], ["Ga", 0.8356, 0.168, 0.6074], ["N", 0.1663, 0.6667, 0.5941], ["N", 0.3326, 0.9982, 0.5955], ["N", 0.1746, 0.1696, 0.5948], ["N", 0.3379, 0.503, 0.5939], ["N", 0.5013, 0.8321, 0.5951], ["N", 0.5036, 0.3365, 0.5955], ["N", 0.6696, 0.6678, 0.5943], ["N", 0.8354, 0.0011, 0.5941], ["N", 0.668, 0.1673, 0.5936], ["N", 0.8339, 0.5005, 0.5948], ["N", 0.9998, 0.8319, 0.5937], ["N", 0.0048, 0.3331, 0.5935], ["Ga", 0.1668, 0.667, 0.5519], ["Ga", 0.3329, 1.0, 0.5526], ["Ga", 0.1689, 0.1679, 0.5522], ["Ga", 0.3342, 0.5006, 0.5519], ["Ga", 0.5001, 0.8329, 0.5523], ["Ga", 0.5005, 0.3338, 0.5527], ["Ga", 0.667, 0.6666, 0.5521], ["Ga", 0.8332, 0.0001, 0.5518], ["Ga", 0.6669, 0.1672, 0.5518], ["Ga", 0.8328, 0.5, 0.5522], ["Ga", 0.9998, 0.8323, 0.5517], ["Ga", 0.001, 0.3333, 0.5516], ["N", 0.0, 0.5, 0.538], ["N", 0.1667, 0.8333, 0.538], ["N", 0.0, 0.0, 0.538], ["N", 0.1667, 0.3333, 0.538], ["N", 0.3333, 0.6667, 0.538], ["N", 0.3333, 0.1667, 0.538], ["N", 0.5, 0.5, 0.538], ["N", 0.6667, 0.8333, 0.538], ["N", 0.5, 0.0, 0.538], ["N", 0.6667, 0.3333, 0.538], ["N", 0.8333, 0.6667, 0.538], ["N", 0.8333, 0.1667, 0.538], ["Ga", 0.0, 0.5, 0.4956], ["Ga", 0.1667, 0.8333, 0.4956], ["Ga", 0.0, 0.0, 0.4956], ["Ga", 0.1667, 0.3333, 0.4956], ["Ga", 0.3333, 0.6667, 0.4956], ["Ga", 0.3333, 0.1667, 0.4956], ["Ga", 0.5, 0.5, 0.4956], ["Ga", 0.6667, 0.8333, 0.4956], ["Ga", 0.5, 0.0, 0.4956], ["Ga", 0.6667, 0.3333, 0.4956], ["Ga", 0.8333, 0.6667, 0.4956], ["Ga", 0.8333, 0.1667, 0.4956], ["N", 0.1667, 0.6667, 0.4817], ["N", 0.3333, 1.0, 0.4817], ["N", 0.1667, 0.1667, 0.4817], ["N", 0.3333, 0.5, 0.4817], ["N", 0.5, 0.8333, 0.4817], ["N", 0.5, 0.3333, 0.4817], ["N", 0.6667, 0.6667, 0.4817], ["N", 0.8333, 1.0, 0.4817], ["N", 0.6667, 0.1667, 0.4817], ["N", 0.8333, 0.5, 0.4817], ["N", 0.0, 0.8333, 0.4817], ["N", 1.0, 0.3333, 0.4817], ["Ga", 0.1667, 0.6667, 0.4393], ["Ga", 0.3333, 1.0, 0.4393], ["Ga", 0.1667, 0.1667, 0.4393], ["Ga", 0.3333, 0.5, 0.4393], ["Ga", 0.5, 0.8333, 0.4393], ["Ga", 0.5, 0.3333, 0.4393], ["Ga", 0.6667, 0.6667, 0.4393], ["Ga", 0.8333, 1.0, 0.4393], ["Ga", 0.6667, 0.1667, 0.4393], ["Ga", 0.8333, 0.5, 0.4393], ["Ga", 0.0, 0.8333, 0.4393], ["Ga", 1.0, 0.3333, 0.4393], ["N", 0.0, 0.5, 0.4254], ["N", 0.1667, 0.8333, 0.4254], ["N", 0.0, 0.0, 0.4254], ["N", 0.1667, 0.3333, 0.4254], ["N", 0.3333, 0.6667, 0.4254], ["N", 0.3333, 0.1667, 0.4254], ["N", 0.5, 0.5, 0.4254], ["N", 0.6667, 0.8333, 0.4254], ["N", 0.5, 0.0, 0.4254], ["N", 0.6667, 0.3333, 0.4254], ["N", 0.8333, 0.6667, 0.4254], ["N", 0.8333, 0.1667, 0.4254], ["Ga", 0.0, 0.5, 0.383], ["Ga", 0.1667, 0.8333, 0.383], ["Ga", 0.0, 0.0, 0.383], ["Ga", 0.1667, 0.3333, 0.383], ["Ga", 0.3333, 0.6667, 0.383], ["Ga", 0.3333, 0.1667, 0.383], ["Ga", 0.5, 0.5, 0.383], ["Ga", 0.6667, 0.8333, 0.383], ["Ga", 0.5, 0.0, 0.383], ["Ga", 0.6667, 0.3333, 0.383], ["Ga", 0.8333, 0.6667, 0.383], ["Ga", 0.8333, 0.1667, 0.383], ["N", 0.1667, 0.6667, 0.3691], ["N", 0.3333, 1.0, 0.3691], ["N", 0.1667, 0.1667, 0.3691], ["N", 0.3333, 0.5, 0.3691], ["N", 0.5, 0.8333, 0.3691], ["N", 0.5, 0.3333, 0.3691], ["N", 0.6667, 0.6667, 0.3691], ["N", 0.8333, 1.0, 0.3691], ["N", 0.6667, 0.1667, 0.3691], ["N", 0.8333, 0.5, 0.3691], ["N", 0.0, 0.8333, 0.3691], ["N", 1.0, 0.3333, 0.3691], ["H", 0.3333, 1.0, 0.347], ["H", 0.1667, 0.1667, 0.347], ["H", 0.3333, 0.5, 0.347], ["H", 0.5, 0.8333, 0.347], ["H", 0.6667, 0.6667, 0.347], ["H", 0.6667, 0.1667, 0.347], ["H", 0.8333, 0.5, 0.347], ["H", 0.0, 0.8333, 0.347], ["H", 1.0, 0.3333, 0.347], ["Ga", 0.9984, 0.5019, 0.9999], ["Ga", 0.1654, 0.8342, 0.0004], ["Ga", 0.9936, 0.9981, 0.9987], ["Ga", 0.1626, 0.3325, 0.9997], ["Ga", 0.3349, 0.6673, 0.0005], ["Ga", 0.3334, 0.1641, 0.0009], ["Ga", 0.4985, 0.4994, 0.0007], ["Ga", 0.6631, 0.8344, 0.0003], ["Ga", 0.4966, 0.9982, 0.0004], ["Ga", 0.6679, 0.334, 0.9987], ["Ga", 0.8319, 0.6662, 0.0006], ["Ga", 0.8261, 0.1648, 0.9989], ["N", 0.1667, 0.6665, 0.0135], ["N", 0.332, 0.9979, 0.0153], ["N", 0.1637, 0.1656, 0.0125], ["N", 0.3295, 0.4966, 0.0141], ["N", 0.4986, 0.8338, 0.0147], ["N", 0.5016, 0.3339, 0.0133], ["N", 0.6647, 0.6672, 0.0136], ["N", 0.8294, 0.0014, 0.0139], ["N", 0.6632, 0.1668, 0.0135], ["N", 0.8314, 0.4999, 0.0142], ["N", 0.9978, 0.8344, 0.0135], ["N", 0.9959, 0.3322, 0.0127], ["Ga", 0.1669, 0.6669, 0.056], ["Ga", 0.3335, 0.9995, 0.0567], ["Ga", 0.166, 0.1663, 0.0556], ["Ga", 0.3326, 0.4994, 0.0563], ["Ga", 0.5, 0.8338, 0.0565], ["Ga", 0.5009, 0.3334, 0.0559], ["Ga", 0.6666, 0.667, 0.0561], ["Ga", 0.8329, 0.0005, 0.056], ["Ga", 0.6662, 0.1668, 0.0559], ["Ga", 0.8328, 0.4997, 0.0562], ["Ga", 0.9999, 0.8339, 0.056], ["Ga", 0.9992, 0.333, 0.0557], ["N", 0.0, 0.5, 0.0702], ["N", 0.1667, 0.8333, 0.0702], ["N", 0.0, 0.0, 0.0702], ["N", 0.1667, 0.3333, 0.0702], ["N", 0.3333, 0.6667, 0.0702], ["N", 0.3333, 0.1667, 0.0702], ["N", 0.5, 0.5, 0.0702], ["N", 0.6667, 0.8333, 0.0702], ["N", 0.5, 0.0, 0.0702], ["N", 0.6667, 0.3333, 0.0702], ["N", 0.8333, 0.6667, 0.0702], ["N", 0.8333, 0.1667, 0.0702], ["Ga", 0.0, 0.5, 0.1126], ["Ga", 0.1667, 0.8333, 0.1126], ["Ga", 0.0, 0.0, 0.1126], ["Ga", 0.1667, 0.3333, 0.1126], ["Ga", 0.3333, 0.6667, 0.1126], ["Ga", 0.3333, 0.1667, 0.1126], ["Ga", 0.5, 0.5, 0.1126], ["Ga", 0.6667, 0.8333, 0.1126], ["Ga", 0.5, 0.0, 0.1126], ["Ga", 0.6667, 0.3333, 0.1126], ["Ga", 0.8333, 0.6667, 0.1126], ["Ga", 0.8333, 0.1667, 0.1126], ["N", 0.1667, 0.6667, 0.1265], ["N", 0.3333, 1.0, 0.1265], ["N", 0.1667, 0.1667, 0.1265], ["N", 0.3333, 0.5, 0.1265], ["N", 0.5, 0.8333, 0.1265], ["N", 0.5, 0.3333, 0.1265], ["N", 0.6667, 0.6667, 0.1265], ["N", 0.8333, 1.0, 0.1265], ["N", 0.6667, 0.1667, 0.1265], ["N", 0.8333, 0.5, 0.1265], ["N", 0.0, 0.8333, 0.1265], ["N", 1.0, 0.3333, 0.1265], ["Ga", 0.1667, 0.6667, 0.1689], ["Ga", 0.3333, 1.0, 0.1689], ["Ga", 0.1667, 0.1667, 0.1689], ["Ga", 0.3333, 0.5, 0.1689], ["Ga", 0.5, 0.8333, 0.1689], ["Ga", 0.5, 0.3333, 0.1689], ["Ga", 0.6667, 0.6667, 0.1689], ["Ga", 0.8333, 1.0, 0.1689], ["Ga", 0.6667, 0.1667, 0.1689], ["Ga", 0.8333, 0.5, 0.1689], ["Ga", 0.0, 0.8333, 0.1689], ["Ga", 1.0, 0.3333, 0.1689], ["N", 0.0, 0.5, 0.1828], ["N", 0.1667, 0.8333, 0.1828], ["N", 0.0, 0.0, 0.1828], ["N", 0.1667, 0.3333, 0.1828], ["N", 0.3333, 0.6667, 0.1828], ["N", 0.3333, 0.1667, 0.1828], ["N", 0.5, 0.5, 0.1828], ["N", 0.6667, 0.8333, 0.1828], ["N", 0.5, 0.0, 0.1828], ["N", 0.6667, 0.3333, 0.1828], ["N", 0.8333, 0.6667, 0.1828], ["N", 0.8333, 0.1667, 0.1828], ["Ga", 0.0, 0.5, 0.2252], ["Ga", 0.1667, 0.8333, 0.2252], ["Ga", 0.0, 0.0, 0.2252], ["Ga", 0.1667, 0.3333, 0.2252], ["Ga", 0.3333, 0.6667, 0.2252], ["Ga", 0.3333, 0.1667, 0.2252], ["Ga", 0.5, 0.5, 0.2252], ["Ga", 0.6667, 0.8333, 0.2252], ["Ga", 0.5, 0.0, 0.2252], ["Ga", 0.6667, 0.3333, 0.2252], ["Ga", 0.8333, 0.6667, 0.2252], ["Ga", 0.8333, 0.1667, 0.2252], ["N", 0.1667, 0.6667, 0.239], ["N", 0.3333, 1.0, 0.239], ["N", 0.1667, 0.1667, 0.239], ["N", 0.3333, 0.5, 0.239], ["N", 0.5, 0.8333, 0.239], ["N", 0.5, 0.3333, 0.239], ["N", 0.6667, 0.6667, 0.239], ["N", 0.8333, 1.0, 0.239], ["N", 0.6667, 0.1667, 0.239], ["N", 0.8333, 0.5, 0.239], ["N", 0.0, 0.8333, 0.239], ["N", 1.0, 0.3333, 0.239], ["H", 0.3333, 1.0, 0.2612], ["H", 0.1667, 0.1667, 0.2612], ["H", 0.3333, 0.5, 0.2612], ["H", 0.5, 0.8333, 0.2612], ["H", 0.6667, 0.6667, 0.2612], ["H", 0.6667, 0.1667, 0.2612], ["H", 0.8333, 0.5, 0.2612], ["H", 0.0, 0.8333, 0.2612], ["H", 1.0, 0.3333, 0.2612], ["O", 0.3284, 0.4156, 0.8294], ["O", 0.4965, 0.9894, 0.9599], ["Sc", 0.75, 0.8031, 0.8146], ["O", 0.9038, 0.9863, 0.9061], ["O", 0.4673, 0.4057, 0.7701], ["Sc", 0.5485, 0.4661, 0.8326], ["O", 0.4788, 0.4871, 0.9605], ["Ta", 0.8844, 0.5827, 0.7323], ["O", 0.5659, 0.6276, 0.8082], ["O", 0.4228, 0.1022, 0.8599], ["O", 0.6847, 0.8241, 0.648], ["O", 0.3066, 0.6564, 0.801], ["O", 0.9679, 0.7428, 0.7548], ["O", 0.5098, 0.5351, 0.6496], ["Sc", 0.1183, 0.6328, 0.6736], ["O", 0.6516, 0.8303, 0.9602], ["O", 0.9133, 0.5063, 0.6965], ["O", 0.3906, 0.1736, 0.6495], ["O", 0.0778, 0.7563, 0.7038], ["O", 0.5889, 0.9151, 0.7305], ["Ta", 0.1573, 0.3364, 0.852], ["O", 0.8148, 0.1668, 0.9581], ["Ta", 0.3236, 0.9917, 0.9387], ["O", 0.3046, 0.7982, 0.7379], ["O", 0.1796, 0.854, 0.9611], ["O", 0.8467, 0.1894, 0.6462], ["Sc", 0.7996, 0.8117, 0.9328], ["O", 0.5395, 0.2883, 0.811], ["Sc", 0.0018, 0.9938, 0.8538], ["Sc", 0.7463, 0.9852, 0.8846], ["O", 0.3466, 0.1398, 0.9626], ["Ta", 0.8615, 0.5325, 0.9354], ["O", 0.3018, 0.9704, 0.8109], ["O", 0.323, 0.3248, 0.9132], ["O", 0.4051, 0.0225, 0.7017], ["Sc", 0.0352, 0.3531, 0.7376], ["O", 0.0603, 0.397, 0.8272], ["O", 0.74, 0.4523, 0.7604], ["O", 0.8611, 0.1794, 0.7507], ["O", 0.92, 0.5087, 0.8559], ["O", 0.9862, 0.5186, 0.9605], ["Ta", 0.6859, 0.1946, 0.9284], ["Ta", 0.5006, 0.8095, 0.9322], ["O", 0.4462, 0.6213, 0.7494], ["O", 0.7029, 0.3422, 0.9585], ["O", 0.2533, 0.7361, 0.8597], ["Ta", 0.8582, 0.3187, 0.6736], ["O", 0.8288, 0.6799, 0.6496], ["Sc", 0.2027, 0.6456, 0.8971], ["Sc", 0.5038, 0.4738, 0.7267], ["O", 0.8268, 0.6598, 0.9603], ["O", 0.0123, 0.6216, 0.908], ["Ta", 0.5225, 0.1466, 0.6705], ["O", 0.3379, 0.4033, 0.7022], ["Sc", 0.1001, 0.8779, 0.789], ["Ta", 0.3385, 0.5046, 0.6698], ["O", 0.5092, 0.3745, 0.8713], ["Ta", 0.5635, 0.302, 0.7661], ["O", 0.8623, 0.8472, 0.693], ["Ta", 0.3329, 0.4615, 0.9376], ["Ta", 0.5261, 0.1147, 0.8276], ["Sc", 0.3734, 0.5188, 0.7894], ["O", 0.2103, 0.1816, 0.8627], ["Ta", 0.3701, 0.2062, 0.8866], ["O", 0.5196, 0.0113, 0.6475], ["O", 0.5268, 0.6772, 0.6948], ["O", 0.2117, 0.3604, 0.647], ["O", 0.3658, 0.6611, 0.9615], ["O", 0.7794, 0.3724, 0.9076], ["O", 0.6781, 0.3159, 0.6492], ["O", 0.5099, 0.2844, 0.728], ["O", 0.1607, 0.0132, 0.6972], ["O", 0.1569, 0.3392, 0.9574], ["Sc", 0.887, 0.3214, 0.8653], ["O", 0.6913, 0.2077, 0.6954], ["O", 0.8423, 0.1933, 0.9032], ["O", 0.109, 0.7114, 0.8046], ["O", 0.9544, 0.9941, 0.9597], ["O", 0.7862, 0.8999, 0.8511], ["O", 0.7943, 0.6413, 0.9073], ["O", 0.9895, 0.4824, 0.6465], ["O", 0.9994, 0.3207, 0.6957], ["O", 0.9725, 0.9166, 0.8122], ["O", 0.2618, 0.6002, 0.6998], ["O", 0.7499, 0.623, 0.8426], ["O", 0.5048, 0.169, 0.9158], ["O", 0.5896, 0.132, 0.7772], ["Ta", 0.702, 0.7081, 0.6742], ["Ta", 0.688, 0.0407, 0.761], ["O", 0.2301, 0.005, 0.7563], ["O", 0.0188, 0.8257, 0.8653], ["O", 0.9754, 0.1738, 0.8562], ["O", 0.34, 0.8288, 0.9183], ["O", 0.7018, 0.1914, 0.8451], ["Ta", 0.2392, 0.9247, 0.7228], ["Sc", 0.0935, 0.5245, 0.7922], ["Sc", 0.9658, 0.1486, 0.9349], ["O", 0.3012, 0.6446, 0.648], ["O", 0.7118, 0.5828, 0.7118], ["O", 0.1727, 0.4214, 0.7696], ["O", 0.716, 0.9353, 0.7868], ["O", 0.9893, 0.5006, 0.7518], ["O", 0.5006, 0.9291, 0.825], ["Ta", 0.03, 0.8811, 0.6728], ["O", 0.2371, 0.0297, 0.908], ["O", 0.1367, 0.4303, 0.8838], ["O", 0.6086, 0.0001, 0.9134], ["Ta", 0.299, 0.7998, 0.8225], ["Ta", 0.8834, 0.6449, 0.8706], ["Ta", 0.4241, 0.7324, 0.7236], ["O", 0.6319, 0.792, 0.9071], ["O", 0.028, 0.9953, 0.6448], ["O", 0.3711, 0.6134, 0.9114], ["O", 0.1287, 0.8015, 0.6489]]}, "definitions": "The barrier for holes is the channel's valence edge less the insulator's, and that for electrons is the insulator's conduction edge less the channel's. By our own rule, the glass's valence edge passes over one filled level for every 20 anions, which in oxides usually puts it 0.2 to 0.7 eV under the highest, and with nitrogen can put it further. Its conduction edge passes over up to as many empty levels that are spread over fewer than ten atoms.", "run_times": ["r²SCAN and HSE06 on the channel's crystal (4 atoms): 11 s on 16 vCPUs (Intel Xeon).", "melt, quench and vibrations of the glass with PET-MAD, 6 runs (99 atoms): 2,067 to 2,148 s each on 4 vCPUs (AMD EPYC).", "r²SCAN relaxation of the glass in the DFT code, 6 runs (99 atoms): 135 to 538 s each on 16 vCPUs (AMD EPYC, Intel Xeon).", "levels of the glass in the DFT code, once with HSE06 and twice with dielectric-dependent PBE0, 6 runs (99 atoms): 218 to 419 s each on 16 vCPUs (AMD EPYC).", "melt and quench of the insulator on the channel with PET-MAD, 10 runs (282 atoms): 587 to 1,859 s each on 16 vCPUs (AMD EPYC, Intel Xeon).", "r²SCAN relaxation of the stack in the DFT code, 10 runs (372 atoms): 340 to 882 s each on 16 vCPUs (AMD EPYC, Intel Xeon)."]}